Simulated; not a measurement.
{"material": "monolayer MoSSe (S side down) on CoSi₂(110)", "family": "contacts to monolayer semiconductors", "design": {"channel": "S-down-MoSSe", "contact": "CoSi2", "face": "(110)"}, "system": "monolayer MoSSe (S side down) on CoSi₂(110)", "channel": "MoSSe (S side down)", "contact": "CoSi₂", "contact_structure": "fluorite", "contact_face": "(110)", "method": "One unstrained sheet on a slab of the contact, relaxed in r²SCAN+rVV10 by our DFT code, with 0.1 eV of Gaussian smearing, from a structure that the learned potential PET-MAD had chosen and relaxed. The free sheet's HSE06 band edges, with spin–orbit shifts from r²SCAN in VASP, are placed by the electrostatic potential at the sheet's innermost atoms. The values are the cells' weighted mean.", "check_against_measurements": {"summary": "Against published spectra of 18 monolayers on clean conductors (such as those of Bruix et al.), hole barriers were 0.20 eV off (root mean square, and 0.64 at worst), and the change from one channel to another 0.13 eV off, while three monolayer transistors' electron barriers (Xing et al. and Liu et al.) were 0.16 to 0.63 eV under the calculated ones. The change from one contact to another is much less sure: in those spectra it was 0.23 eV off, no better than predicting no change (0.20), and in devices, mostly of thicker flakes that were calculated as one sheet, it was 0.34 eV off against 0.42, a gain that rests on one laboratory's series, with only 5 of 14 large calculated changes measured at half their size or more. One more measured contact gave no result, as its relaxation didn't settle. A later comparison, with one spectrum each of MoSSe, WSSe, PtTe₂, phosphorene, arsenene and PbI₂ (such as that of Sakano et al.), was worse: their hole barriers were 0.38 eV off (0.73 for phosphorene), and a change of channel 0.41 eV, against 0.73 for predicting none. Beyond those, only the dichalcogenides of Mo and W, PtSe₂, InSe and GaSe were compared. The other properties, the metallic compounds and most of the other contacts weren't.", "properties": {"electron barrier": {"bar": "missed, with an error of 0.23 eV in a change of contact in spectra, against 0.20 for predicting no change, though it met the bar in devices and, over all the spectra, for a change of channel", "least_change_taken_as_resolved": "0.45 eV"}, "hole barrier": {"bar": "missed, with an error of 0.23 eV in a change of contact in spectra, against 0.20 for predicting no change, though it met the bar in devices and, over all the spectra, for a change of channel", "least_change_taken_as_resolved": "0.45 eV"}}, "failed": {"a barrier's change between two contacts, against spectra": "an error in a change of 0.23 eV, against a bar of 0.40 and 0.20 for predicting no change, though it beat that against devices"}}, "limits": "This is an ideal, clean and static contact to an undoped sheet, unlike a metal that is evaporated straight onto one. The free sheet's edges are moved rigidly, which leaves out the contact's screening of the gap and the mixing of their states. Barriers read from transistors can be far lower. Only pure Fe, Co and Ni have spin, and no charge density wave is looked for, though a contact's free top layer can relax into one. The sheet can shift one thin slab's work function by up to about 0.3 eV.", "notes": ["its edges are moved with the potential at its middle, so once carriers enter a band that lies on one side, the barriers can be off by about 0.3 eV"], "caution": "Some of these results are doubtful; see the notes after them.", "definitions": "The electron barrier is the sheet's conduction edge less the Fermi level, and the hole barrier the Fermi level less its valence edge. The spacing is between the two facing planes of atoms. The work of separation parts the two without letting either relax.", "free_sheet": {"structure": "Janus 2H", "lattice_A": [3.237, 3.237], "ionisation_energy_eV": 6.376, "electron_affinity_eV": 4.429}, "values": {"electron_barrier_eV": 0.508, "hole_barrier_eV": 1.439, "work_function_of_slab_underside_eV": 5.047, "vacuum_level_change_on_adding_sheet_eV": -0.853, "rigid_work_of_separation_J_per_m2": 0.887, "spacing_between_outer_planes_A": 2.448}, "cells": [{"contact_thickness": "5 planes", "contact_strains": [0.0326, -0.0073], "area_A2": 163.3, "weight": 0.5, "values": {"electron_barrier_eV": 0.509, "hole_barrier_eV": 1.438, "work_function_of_slab_underside_eV": 5.068, "vacuum_level_change_on_adding_sheet_eV": -0.875, "rigid_work_of_separation_J_per_m2": 0.895, "spacing_between_outer_planes_A": 2.443}, "largest_force_eV_per_A": 0.032, "structure_from_learned_potential": {"cell_A": [[-6.473, 0.0, 0.0], [-1.618, -25.227, 0.0], [0.0, 0.0, 27.624]], "symbols": ["Mo", "S", "Se", "Mo", "S", "Se", "Mo", "S", "Se", "Mo", "S", "Se", "Mo", "S", "Se", "Mo", "S", "Se", "Mo", "S", "Se", "Mo", "S", "Se", "Mo", "S", "Se", "Mo", "S", "Se", "Mo", "S", "Se", "Mo", "S", "Se", "Mo", "S", "Se", "Mo", "S", "Se", "Mo", "S", "Se", "Mo", "S", "Se", "Mo", "S", "Se", "Mo", "S", "Se", "Si", "Si", "Si", "Si", "Si", "Si", "Si", "Si", "Co", "Co", "Co", "Co", "Co", "Co", "Co", "Co", "Si", "Si", "Si", "Si", "Si", "Si", "Si", "Si", "Si", "Si", "Si", "Si", "Si", "Si", "Si", "Si", "Co", "Co", "Co", "Co", "Co", "Co", "Co", "Co", "Si", "Si", "Si", "Si", "Si", "Si", "Si", "Si", "Si", "Si", "Si", "Si", "Si", "Si", "Si", "Si", "Co", "Co", "Co", "Co", "Co", "Co", "Co", "Co", "Si", "Si", "Si", "Si", "Si", "Si", "Si", "Si", "Si", "Si", "Si", "Si", "Si", "Si", "Si", "Si", "Co", "Co", "Co", "Co", "Co", "Co", "Co", "Co", "Si", "Si", "Si", "Si", "Si", "Si", "Si", "Si", "Si", "Si", "Si", "Si", "Si", "Si", "Si", "Si", "Co", "Co", "Co", "Co", "Co", "Co", "Co", "Co", "Si", "Si", "Si", "Si", "Si", "Si", "Si", "Si"], "positions_A": [[-11.342, -40.654, 18.136], [-11.067, -38.77, 16.589], [-11.161, -38.817, 19.86], [-8.036, -40.667, 18.166], [-7.865, -38.738, 16.694], [-7.902, -38.787, 19.827], [-9.541, -37.828, 18.2], [-9.502, -35.855, 16.786], [-9.495, -36.029, 19.949], [-11.141, -34.996, 18.354], [-11.173, -32.992, 17.014], [-11.166, -33.288, 20.2], [-6.21, -37.798, 18.173], [-6.212, -35.81, 16.71], [-6.285, -36.032, 19.951], [-7.871, -34.951, 18.311], [-7.939, -32.908, 16.91], [-7.933, -33.293, 20.2], [-9.548, -32.193, 18.611], [-9.608, -30.202, 17.297], [-9.576, -30.497, 20.498], [-11.213, -29.441, 18.903], [-11.22, -27.6, 17.422], [-11.216, -27.588, 20.624], [-6.336, -32.207, 18.612], [-6.336, -30.235, 17.289], [-6.354, -30.502, 20.497], [-7.968, -29.436, 18.875], [-7.977, -27.592, 17.375], [-7.983, -27.595, 20.615], [-9.598, -26.674, 18.901], [-9.612, -24.968, 17.219], [-9.617, -24.677, 20.422], [-11.241, -23.913, 18.64], [-11.255, -22.214, 16.909], [-11.285, -21.879, 20.094], [-6.371, -26.684, 18.91], [-6.351, -24.996, 17.217], [-6.375, -24.686, 20.431], [-7.996, -23.92, 18.632], [-8.045, -22.275, 16.828], [-8.023, -21.898, 20.11], [-9.647, -21.147, 18.327], [-9.793, -19.369, 16.668], [-9.705, -19.148, 19.878], [-6.452, -21.148, 18.306], [-6.488, -19.304, 16.711], [-6.491, -19.15, 19.861], [-8.13, -18.3, 18.143], [-8.109, -16.383, 16.658], [-8.092, -16.379, 19.799], [-4.865, -18.261, 18.173], [-4.914, -16.437, 16.548], [-4.837, -16.368, 19.854], [-4.196, -3.086, 14.401], [0.001, 0.092, 14.396], [-6.214, -9.383, 14.296], [-1.942, -6.264, 14.361], [-4.011, -12.492, 14.267], [-5.999, -18.887, 14.416], [-1.73, -15.734, 14.393], [-3.836, -22.016, 14.419], [-4.335, -0.747, 14.495], [-1.678, -22.791, 14.625], [-6.31, -7.174, 14.654], [-2.044, -3.975, 14.484], [-4.182, -10.29, 14.565], [-5.997, -16.535, 14.482], [-2.011, -13.436, 14.506], [-3.809, -19.679, 14.549], [-2.186, -1.646, 14.386], [-6.061, -23.702, 14.332], [-4.153, -7.944, 14.417], [-6.379, -4.825, 14.397], [-1.982, -11.063, 14.426], [-3.961, -17.456, 14.299], [-6.256, -14.22, 14.4], [-1.776, -20.576, 14.293], [-1.012, -3.153, 12.615], [-3.237, 0.0, 12.615], [-3.034, -9.46, 12.615], [-5.26, -6.307, 12.615], [-0.809, -12.614, 12.615], [-2.832, -18.92, 12.615], [-5.057, -15.767, 12.615], [-7.08, -22.074, 12.615], [-1.062, -0.788, 12.647], [-4.906, -22.862, 12.647], [-3.085, -7.095, 12.647], [-5.31, -3.942, 12.647], [-0.86, -10.249, 12.647], [-2.883, -16.555, 12.647], [-5.108, -13.402, 12.647], [-7.131, -19.709, 12.647], [-5.361, -1.577, 12.615], [-2.731, -23.65, 12.615], [-0.91, -7.884, 12.615], [-3.136, -4.73, 12.615], [-5.158, -11.037, 12.615], [-7.181, -17.344, 12.615], [-2.933, -14.19, 12.615], [-4.956, -20.497, 12.615], [-4.248, -3.153, 10.746], [-8.092, -25.227, 10.746], [-6.271, -9.46, 10.746], [-2.023, -6.307, 10.746], [-4.046, -12.614, 10.746], [-6.069, -18.92, 10.746], [-1.821, -15.767, 10.746], [-3.844, -22.074, 10.746], [-4.299, -0.788, 10.733], [-1.669, -22.862, 10.733], [-6.322, -7.095, 10.733], [-2.074, -3.942, 10.733], [-4.096, -10.249, 10.733], [-6.119, -16.555, 10.733], [-1.871, -13.402, 10.733], [-3.894, -19.709, 10.733], [-2.124, -1.577, 10.746], [-5.968, -23.65, 10.746], [-4.147, -7.884, 10.746], [-6.372, -4.73, 10.746], [-1.922, -11.037, 10.746], [-3.945, -17.344, 10.746], [-6.17, -14.19, 10.746], [-1.72, -20.497, 10.746], [-1.012, -3.153, 8.833], [-4.855, -25.227, 8.833], [-3.034, -9.46, 8.833], [-5.26, -6.307, 8.833], [-0.809, -12.614, 8.833], [-2.832, -18.92, 8.833], [-5.057, -15.767, 8.833], [-7.08, -22.074, 8.833], [-1.062, -0.788, 8.897], [-4.906, -22.862, 8.897], [-3.085, -7.095, 8.897], [-5.31, -3.942, 8.897], [-0.86, -10.249, 8.897], [-2.883, -16.555, 8.897], [-5.108, -13.402, 8.897], [-7.131, -19.709, 8.897], [-5.361, -1.577, 8.833], [-2.731, -23.65, 8.833], [-0.91, -7.884, 8.833], [-3.136, -4.73, 8.833], [-5.158, -11.037, 8.833], [-7.181, -17.344, 8.833], [-2.933, -14.19, 8.833], [-4.956, -20.497, 8.833], [-4.248, -3.153, 7.047], [0.0, 0.0, 7.047], [-6.271, -9.46, 7.047], [-2.023, -6.307, 7.047], [-4.046, -12.614, 7.047], [-6.069, -18.92, 7.047], [-1.821, -15.767, 7.047], [-3.844, -22.074, 7.047], [-4.299, -0.788, 7.0], [-1.669, -22.862, 7.0], [-6.322, -7.095, 7.0], [-2.074, -3.942, 7.0], [-4.096, -10.249, 7.0], [-6.119, -16.555, 7.0], [-1.871, -13.402, 7.0], [-3.894, -19.709, 7.0], [-2.124, -1.577, 7.047], [-5.968, -23.65, 7.047], [-4.147, -7.884, 7.047], [-6.372, -4.73, 7.047], [-1.922, -11.037, 7.047], [-3.945, -17.344, 7.047], [-6.17, -14.19, 7.047], [-1.72, -20.497, 7.047]]}, "structure_after_dft": {"cell_A": [[-6.473, 0.0, 0.0], [-1.618, -25.227, 0.0], [0.0, 0.0, 27.624]], "symbols": ["Mo", "S", "Se", "Mo", "S", "Se", "Mo", "S", "Se", "Mo", "S", "Se", "Mo", "S", "Se", "Mo", "S", "Se", "Mo", "S", "Se", "Mo", "S", "Se", "Mo", "S", "Se", "Mo", "S", "Se", "Mo", "S", "Se", "Mo", "S", "Se", "Mo", "S", "Se", "Mo", "S", "Se", "Mo", "S", "Se", "Mo", "S", "Se", "Mo", "S", "Se", "Mo", "S", "Se", "Si", "Si", "Si", "Si", "Si", "Si", "Si", "Si", "Co", "Co", "Co", "Co", "Co", "Co", "Co", "Co", "Si", "Si", "Si", "Si", "Si", "Si", "Si", "Si", "Si", "Si", "Si", "Si", "Si", "Si", "Si", "Si", "Co", "Co", "Co", "Co", "Co", "Co", "Co", "Co", "Si", "Si", "Si", "Si", "Si", "Si", "Si", "Si", "Si", "Si", "Si", "Si", "Si", "Si", "Si", "Si", "Co", "Co", "Co", "Co", "Co", "Co", "Co", "Co", "Si", "Si", "Si", "Si", "Si", "Si", "Si", "Si", "Si", "Si", "Si", "Si", "Si", "Si", "Si", "Si", "Co", "Co", "Co", "Co", "Co", "Co", "Co", "Co", "Si", "Si", "Si", "Si", "Si", "Si", "Si", "Si", "Si", "Si", "Si", "Si", "Si", "Si", "Si", "Si", "Co", "Co", "Co", "Co", "Co", "Co", "Co", "Co", "Si", "Si", "Si", "Si", "Si", "Si", "Si", "Si"], "positions_A": [[-11.42, -40.764, 18.186], [-10.994, -38.835, 16.674], [-11.079, -38.881, 19.864], [-7.954, -40.748, 18.219], [-7.818, -38.823, 16.713], [-7.828, -38.857, 19.886], [-9.418, -37.853, 18.239], [-9.455, -35.923, 16.788], [-9.426, -36.074, 20.01], [-11.064, -35.059, 18.38], [-11.116, -33.092, 17.001], [-11.102, -33.336, 20.227], [-6.18, -37.863, 18.198], [-6.162, -35.873, 16.746], [-6.219, -36.094, 19.979], [-7.826, -35.033, 18.335], [-7.886, -32.998, 16.922], [-7.863, -33.337, 20.195], [-9.496, -32.276, 18.604], [-9.532, -30.342, 17.23], [-9.498, -30.538, 20.45], [-11.131, -29.538, 18.811], [-11.129, -27.747, 17.272], [-11.128, -27.646, 20.482], [-6.255, -32.272, 18.598], [-6.26, -30.358, 17.207], [-6.276, -30.541, 20.452], [-7.886, -29.529, 18.783], [-7.897, -27.731, 17.225], [-7.897, -27.653, 20.471], [-9.512, -26.778, 18.733], [-9.512, -25.069, 17.03], [-9.527, -24.779, 20.241], [-11.159, -24.028, 18.454], [-11.184, -22.244, 16.788], [-11.227, -22.019, 19.988], [-6.279, -26.793, 18.73], [-6.236, -25.15, 16.959], [-6.281, -24.804, 20.242], [-7.896, -24.035, 18.456], [-7.987, -22.313, 16.752], [-7.964, -22.044, 19.996], [-9.597, -21.208, 18.27], [-9.76, -19.389, 16.664], [-9.671, -19.256, 19.88], [-6.395, -21.225, 18.225], [-6.443, -19.322, 16.681], [-6.458, -19.264, 19.85], [-8.104, -18.369, 18.142], [-8.117, -16.408, 16.708], [-8.075, -16.451, 19.817], [-4.83, -18.303, 18.198], [-4.92, -16.485, 16.551], [-4.836, -16.482, 19.959], [-4.232, -3.066, 14.442], [-0.017, 0.1, 14.394], [-6.204, -9.394, 14.292], [-1.918, -6.246, 14.355], [-4.008, -12.508, 14.273], [-5.992, -18.879, 14.412], [-1.723, -15.775, 14.434], [-3.842, -22.014, 14.433], [-4.36, -0.688, 14.64], [-1.68, -22.797, 14.616], [-6.284, -7.174, 14.67], [-2.054, -3.947, 14.484], [-4.153, -10.295, 14.59], [-6.005, -16.562, 14.487], [-1.999, -13.461, 14.542], [-3.811, -19.696, 14.559], [-2.228, -1.629, 14.385], [-6.069, -23.676, 14.314], [-4.139, -7.968, 14.428], [-6.367, -4.822, 14.429], [-1.98, -11.096, 14.427], [-3.956, -17.462, 14.302], [-6.275, -14.246, 14.407], [-1.78, -20.577, 14.272], [-1.012, -3.153, 12.625], [-3.237, 0.0, 12.625], [-3.034, -9.46, 12.625], [-5.26, -6.307, 12.625], [-0.809, -12.614, 12.625], [-2.832, -18.92, 12.625], [-5.057, -15.767, 12.625], [-7.08, -22.074, 12.625], [-1.062, -0.788, 12.669], [-4.906, -22.862, 12.669], [-3.085, -7.095, 12.669], [-5.31, -3.942, 12.669], [-0.86, -10.249, 12.669], [-2.883, -16.555, 12.669], [-5.108, -13.402, 12.669], [-7.131, -19.709, 12.669], [-5.361, -1.577, 12.625], [-2.731, -23.65, 12.625], [-0.91, -7.884, 12.625], [-3.136, -4.73, 12.625], [-5.158, -11.037, 12.625], [-7.181, -17.344, 12.625], [-2.933, -14.19, 12.625], [-4.956, -20.497, 12.625], [-4.248, -3.153, 10.764], [-8.092, -25.227, 10.764], [-6.271, -9.46, 10.764], [-2.023, -6.307, 10.764], [-4.046, -12.614, 10.764], [-6.069, -18.92, 10.764], [-1.821, -15.767, 10.764], [-3.844, -22.074, 10.764], [-4.299, -0.788, 10.765], [-1.669, -22.862, 10.765], [-6.322, -7.095, 10.765], [-2.074, -3.942, 10.765], [-4.096, -10.249, 10.765], [-6.119, -16.555, 10.765], [-1.871, -13.402, 10.765], [-3.894, -19.709, 10.765], [-2.124, -1.577, 10.764], [-5.968, -23.65, 10.764], [-4.147, -7.884, 10.764], [-6.372, -4.73, 10.764], [-1.922, -11.037, 10.764], [-3.945, -17.344, 10.764], [-6.17, -14.19, 10.764], [-1.72, -20.497, 10.764], [-1.012, -3.153, 8.871], [-4.855, -25.227, 8.871], [-3.034, -9.46, 8.871], [-5.26, -6.307, 8.871], [-0.809, -12.614, 8.871], [-2.832, -18.92, 8.871], [-5.057, -15.767, 8.871], [-7.08, -22.074, 8.871], [-1.062, -0.788, 8.919], [-4.906, -22.862, 8.919], [-3.085, -7.095, 8.919], [-5.31, -3.942, 8.919], [-0.86, -10.249, 8.919], [-2.883, -16.555, 8.919], [-5.108, -13.402, 8.919], [-7.131, -19.709, 8.919], [-5.361, -1.577, 8.871], [-2.731, -23.65, 8.871], [-0.91, -7.884, 8.871], [-3.136, -4.73, 8.871], [-5.158, -11.037, 8.871], [-7.181, -17.344, 8.871], [-2.933, -14.19, 8.871], [-4.956, -20.497, 8.871], [-4.248, -3.153, 7.076], [0.0, 0.0, 7.076], [-6.271, -9.46, 7.076], [-2.023, -6.307, 7.076], [-4.046, -12.614, 7.076], [-6.069, -18.92, 7.076], [-1.821, -15.767, 7.076], [-3.844, -22.074, 7.076], [-4.299, -0.788, 7.018], [-1.669, -22.862, 7.018], [-6.322, -7.095, 7.018], [-2.074, -3.942, 7.018], [-4.096, -10.249, 7.018], [-6.119, -16.555, 7.018], [-1.871, -13.402, 7.018], [-3.894, -19.709, 7.018], [-2.124, -1.577, 7.076], [-5.968, -23.65, 7.076], [-4.147, -7.884, 7.076], [-6.372, -4.73, 7.076], [-1.922, -11.037, 7.076], [-3.945, -17.344, 7.076], [-6.17, -14.19, 7.076], [-1.72, -20.497, 7.076]]}}, {"contact_thickness": "6 planes", "contact_strains": [0.0326, -0.0073], "area_A2": 163.3, "weight": 0.5, "values": {"electron_barrier_eV": 0.508, "hole_barrier_eV": 1.439, "work_function_of_slab_underside_eV": 5.026, "vacuum_level_change_on_adding_sheet_eV": -0.832, "rigid_work_of_separation_J_per_m2": 0.879, "spacing_between_outer_planes_A": 2.454}, "largest_force_eV_per_A": 0.034, "structure_from_learned_potential": {"cell_A": [[-6.473, 0.0, 0.0], [-1.618, -25.227, 0.0], [0.0, 0.0, 29.504]], "symbols": ["Mo", "S", "Se", "Mo", "S", "Se", "Mo", "S", "Se", "Mo", "S", "Se", "Mo", "S", "Se", "Mo", "S", "Se", "Mo", "S", "Se", "Mo", "S", "Se", "Mo", "S", "Se", "Mo", "S", "Se", "Mo", "S", "Se", "Mo", "S", "Se", "Mo", "S", "Se", "Mo", "S", "Se", "Mo", "S", "Se", "Mo", "S", "Se", "Mo", "S", "Se", "Mo", "S", "Se", "Si", "Si", "Si", "Si", "Si", "Si", "Si", "Si", "Co", "Co", "Co", "Co", "Co", "Co", "Co", "Co", "Si", "Si", "Si", "Si", "Si", "Si", "Si", "Si", "Si", "Si", "Si", "Si", "Si", "Si", "Si", "Si", "Co", "Co", "Co", "Co", "Co", "Co", "Co", "Co", "Si", "Si", "Si", "Si", "Si", "Si", "Si", "Si", "Si", "Si", "Si", "Si", "Si", "Si", "Si", "Si", "Co", "Co", "Co", "Co", "Co", "Co", "Co", "Co", "Si", "Si", "Si", "Si", "Si", "Si", "Si", "Si", "Si", "Si", "Si", "Si", "Si", "Si", "Si", "Si", "Co", "Co", "Co", "Co", "Co", "Co", "Co", "Co", "Si", "Si", "Si", "Si", "Si", "Si", "Si", "Si", "Si", "Si", "Si", "Si", "Si", "Si", "Si", "Si", "Co", "Co", "Co", "Co", "Co", "Co", "Co", "Co", "Si", "Si", "Si", "Si", "Si", "Si", "Si", "Si", "Co", "Co", "Co", "Co", "Co", "Co", "Co", "Co", "Si", "Si", "Si", "Si", "Si", "Si", "Si", "Si", "Si", "Si", "Si", "Si", "Si", "Si", "Si", "Si"], "positions_A": [[-11.559, -38.503, 20.497], [-11.618, -36.514, 19.18], [-11.586, -36.805, 22.382], [-8.346, -38.517, 20.498], [-8.346, -36.547, 19.172], [-8.364, -36.81, 22.381], [-9.978, -35.747, 20.757], [-9.989, -33.904, 19.256], [-9.995, -33.905, 22.496], [-11.611, -32.986, 20.781], [-11.626, -31.279, 19.1], [-11.631, -30.989, 22.302], [-6.75, -35.752, 20.785], [-6.758, -33.913, 19.302], [-6.755, -33.898, 22.504], [-8.383, -32.995, 20.79], [-8.364, -31.308, 19.094], [-8.389, -30.998, 22.311], [-10.01, -30.232, 20.512], [-10.064, -28.584, 18.71], [-10.041, -28.21, 21.99], [-11.668, -27.456, 20.21], [-11.814, -25.677, 18.552], [-11.724, -25.458, 21.761], [-6.784, -30.225, 20.52], [-6.8, -28.524, 18.791], [-6.83, -28.192, 21.976], [-8.47, -27.458, 20.188], [-8.508, -25.613, 18.594], [-8.511, -25.461, 21.744], [-10.149, -24.608, 20.027], [-10.122, -22.693, 18.538], [-10.106, -22.69, 21.686], [-11.732, -21.738, 20.022], [-11.46, -19.849, 18.483], [-11.554, -19.899, 21.744], [-6.886, -24.571, 20.057], [-6.929, -22.742, 18.438], [-6.852, -22.677, 21.736], [-8.436, -21.745, 20.051], [-8.26, -19.816, 18.58], [-8.298, -19.869, 21.716], [-9.93, -18.905, 20.089], [-9.894, -16.934, 18.673], [-9.889, -17.11, 21.842], [-6.607, -18.88, 20.062], [-6.606, -16.89, 18.6], [-6.678, -17.113, 21.839], [-8.267, -16.033, 20.201], [-8.332, -13.991, 18.797], [-8.325, -14.374, 22.087], [-5.057, -16.078, 20.244], [-5.09, -14.076, 18.902], [-5.084, -14.368, 22.088], [-4.241, -3.1, 16.293], [0.068, 0.032, 16.292], [-6.224, -9.398, 16.278], [-2.027, -6.223, 16.273], [-3.967, -12.575, 16.238], [-6.039, -18.805, 16.146], [-1.766, -15.696, 16.173], [-3.761, -22.038, 16.267], [-4.213, -0.757, 16.435], [-1.549, -22.842, 16.374], [-6.358, -7.053, 16.389], [-2.082, -3.871, 16.511], [-4.066, -10.283, 16.374], [-6.205, -16.6, 16.455], [-1.858, -13.483, 16.541], [-4.036, -19.742, 16.398], [-2.179, -1.653, 16.168], [-5.981, -23.758, 16.175], [-4.204, -7.947, 16.265], [-6.463, -4.78, 16.208], [-1.922, -11.125, 16.275], [-4.004, -17.37, 16.299], [-6.174, -14.248, 16.29], [-1.801, -20.526, 16.277], [-1.012, -3.153, 14.506], [-3.237, 0.0, 14.506], [-3.034, -9.46, 14.506], [-5.26, -6.307, 14.506], [-0.809, -12.614, 14.506], [-2.832, -18.92, 14.506], [-5.057, -15.767, 14.506], [-7.08, -22.074, 14.506], [-1.062, -0.788, 14.511], [-4.906, -22.862, 14.511], [-3.085, -7.095, 14.511], [-5.31, -3.942, 14.511], [-0.86, -10.249, 14.511], [-2.883, -16.555, 14.511], [-5.108, -13.402, 14.511], [-7.131, -19.709, 14.511], [-5.361, -1.577, 14.506], [-2.731, -23.65, 14.506], [-0.91, -7.884, 14.506], [-3.136, -4.73, 14.506], [-5.158, -11.037, 14.506], [-7.181, -17.344, 14.506], [-2.933, -14.19, 14.506], [-4.956, -20.497, 14.506], [-4.248, -3.153, 12.598], [-8.092, -25.227, 12.598], [-6.271, -9.46, 12.598], [-2.023, -6.307, 12.598], [-4.046, -12.614, 12.598], [-6.069, -18.92, 12.598], [-1.821, -15.767, 12.598], [-3.844, -22.074, 12.598], [-4.299, -0.788, 12.648], [-1.669, -22.862, 12.648], [-6.322, -7.095, 12.648], [-2.074, -3.942, 12.648], [-4.096, -10.249, 12.648], [-6.119, -16.555, 12.648], [-1.871, -13.402, 12.648], [-3.894, -19.709, 12.648], [-2.124, -1.577, 12.598], [-5.968, -23.65, 12.598], [-4.147, -7.884, 12.598], [-6.372, -4.73, 12.598], [-1.922, -11.037, 12.598], [-3.945, -17.344, 12.598], [-6.17, -14.19, 12.598], [-1.72, -20.497, 12.598], [-1.012, -3.153, 10.766], [-4.855, -25.227, 10.766], [-3.034, -9.46, 10.766], [-5.26, -6.307, 10.766], [-0.809, -12.614, 10.766], [-2.832, -18.92, 10.766], [-5.057, -15.767, 10.766], [-7.08, -22.074, 10.766], [-1.062, -0.788, 10.715], [-4.906, -22.862, 10.715], [-3.085, -7.095, 10.715], [-5.31, -3.942, 10.715], [-0.86, -10.249, 10.715], [-2.883, -16.555, 10.715], [-5.108, -13.402, 10.715], [-7.131, -19.709, 10.715], [-5.361, -1.577, 10.766], [-2.731, -23.65, 10.766], [-0.91, -7.884, 10.766], [-3.136, -4.73, 10.766], [-5.158, -11.037, 10.766], [-7.181, -17.344, 10.766], [-2.933, -14.19, 10.766], [-4.956, -20.497, 10.766], [-4.248, -3.153, 8.831], [0.0, 0.0, 8.831], [-6.271, -9.46, 8.831], [-2.023, -6.307, 8.831], [-4.046, -12.614, 8.831], [-6.069, -18.92, 8.831], [-1.821, -15.767, 8.831], [-3.844, -22.074, 8.831], [-4.299, -0.788, 8.903], [-1.669, -22.862, 8.903], [-6.322, -7.095, 8.903], [-2.074, -3.942, 8.903], [-4.096, -10.249, 8.903], [-6.119, -16.555, 8.903], [-1.871, -13.402, 8.903], [-3.894, -19.709, 8.903], [-2.124, -1.577, 8.831], [-5.968, -23.65, 8.831], [-4.147, -7.884, 8.831], [-6.372, -4.73, 8.831], [-1.922, -11.037, 8.831], [-3.945, -17.344, 8.831], [-6.17, -14.19, 8.831], [-1.72, -20.497, 8.831], [-1.062, -0.788, 7.0], [-4.906, -22.862, 7.0], [-3.085, -7.095, 7.0], [-5.31, -3.942, 7.0], [-0.86, -10.249, 7.0], [-2.883, -16.555, 7.0], [-5.108, -13.402, 7.0], [-7.131, -19.709, 7.0], [-5.361, -1.577, 7.053], [-2.731, -23.65, 7.053], [-0.91, -7.884, 7.053], [-3.136, -4.73, 7.053], [-5.158, -11.037, 7.053], [-7.181, -17.344, 7.053], [-2.933, -14.19, 7.053], [-4.956, -20.497, 7.053], [-1.012, -3.153, 7.053], [-3.237, 0.0, 7.053], [-3.034, -9.46, 7.053], [-5.26, -6.307, 7.053], [-0.809, -12.614, 7.053], [-2.832, -18.92, 7.053], [-5.057, -15.767, 7.053], [-7.08, -22.074, 7.053]]}, "structure_after_dft": {"cell_A": [[-6.473, 0.0, 0.0], [-1.618, -25.227, 0.0], [0.0, 0.0, 29.504]], "symbols": ["Mo", "S", "Se", "Mo", "S", "Se", "Mo", "S", "Se", "Mo", "S", "Se", "Mo", "S", "Se", "Mo", "S", "Se", "Mo", "S", "Se", "Mo", "S", "Se", "Mo", "S", "Se", "Mo", "S", "Se", "Mo", "S", "Se", "Mo", "S", "Se", "Mo", "S", "Se", "Mo", "S", "Se", "Mo", "S", "Se", "Mo", "S", "Se", "Mo", "S", "Se", "Mo", "S", "Se", "Si", "Si", "Si", "Si", "Si", "Si", "Si", "Si", "Co", "Co", "Co", "Co", "Co", "Co", "Co", "Co", "Si", "Si", "Si", "Si", "Si", "Si", "Si", "Si", "Si", "Si", "Si", "Si", "Si", "Si", "Si", "Si", "Co", "Co", "Co", "Co", "Co", "Co", "Co", "Co", "Si", "Si", "Si", "Si", "Si", "Si", "Si", "Si", "Si", "Si", "Si", "Si", "Si", "Si", "Si", "Si", "Co", "Co", "Co", "Co", "Co", "Co", "Co", "Co", "Si", "Si", "Si", "Si", "Si", "Si", "Si", "Si", "Si", "Si", "Si", "Si", "Si", "Si", "Si", "Si", "Co", "Co", "Co", "Co", "Co", "Co", "Co", "Co", "Si", "Si", "Si", "Si", "Si", "Si", "Si", "Si", "Si", "Si", "Si", "Si", "Si", "Si", "Si", "Si", "Co", "Co", "Co", "Co", "Co", "Co", "Co", "Co", "Si", "Si", "Si", "Si", "Si", "Si", "Si", "Si", "Co", "Co", "Co", "Co", "Co", "Co", "Co", "Co", "Si", "Si", "Si", "Si", "Si", "Si", "Si", "Si", "Si", "Si", "Si", "Si", "Si", "Si", "Si", "Si"], "positions_A": [[-11.516, -38.581, 20.485], [-11.557, -36.647, 19.106], [-11.523, -36.84, 22.329], [-8.275, -38.578, 20.483], [-8.284, -36.665, 19.092], [-8.301, -36.843, 22.333], [-9.912, -35.833, 20.663], [-9.928, -34.032, 19.111], [-9.926, -33.959, 22.354], [-11.542, -33.08, 20.619], [-11.549, -31.372, 18.92], [-11.562, -31.086, 22.132], [-6.683, -35.84, 20.689], [-6.685, -34.048, 19.151], [-6.685, -33.952, 22.364], [-8.309, -33.096, 20.613], [-8.274, -31.449, 18.847], [-8.317, -31.11, 22.129], [-9.934, -30.34, 20.344], [-10.021, -28.618, 18.639], [-10.003, -28.348, 21.883], [-11.635, -27.513, 20.155], [-11.792, -25.694, 18.546], [-11.706, -25.561, 21.764], [-6.719, -30.332, 20.345], [-6.75, -28.55, 18.68], [-6.789, -28.324, 21.878], [-8.43, -27.529, 20.117], [-8.48, -25.635, 18.565], [-8.49, -25.568, 21.739], [-10.134, -24.677, 20.026], [-10.144, -22.718, 18.589], [-10.102, -22.758, 21.702], [-11.818, -21.836, 20.068], [-11.396, -19.908, 18.557], [-11.482, -19.959, 21.75], [-6.867, -24.614, 20.078], [-6.955, -22.787, 18.44], [-6.864, -22.785, 21.831], [-8.372, -21.818, 20.099], [-8.218, -19.891, 18.596], [-8.231, -19.935, 21.773], [-9.818, -18.933, 20.126], [-9.853, -16.997, 18.674], [-9.829, -17.152, 21.895], [-6.582, -18.941, 20.084], [-6.562, -16.951, 18.63], [-6.62, -17.17, 21.864], [-8.227, -16.11, 20.221], [-8.286, -14.078, 18.804], [-8.267, -14.413, 22.08], [-4.991, -16.135, 20.265], [-5.043, -14.17, 18.89], [-5.03, -14.413, 22.112], [-4.248, -3.096, 16.299], [0.07, 0.041, 16.281], [-6.266, -9.389, 16.32], [-2.045, -6.216, 16.267], [-3.94, -12.558, 16.225], [-6.033, -18.82, 16.141], [-1.755, -15.702, 16.162], [-3.75, -22.075, 16.294], [-4.219, -0.777, 16.44], [-1.555, -22.872, 16.372], [-6.382, -6.994, 16.521], [-2.085, -3.878, 16.499], [-4.075, -10.256, 16.368], [-6.176, -16.599, 16.472], [-1.836, -13.483, 16.558], [-4.014, -19.758, 16.421], [-2.182, -1.654, 16.142], [-5.981, -23.767, 16.16], [-4.249, -7.934, 16.257], [-6.471, -4.758, 16.183], [-1.902, -11.114, 16.308], [-4.0, -17.4, 16.298], [-6.16, -14.269, 16.296], [-1.818, -20.553, 16.273], [-1.012, -3.153, 14.506], [-3.237, 0.0, 14.506], [-3.034, -9.46, 14.506], [-5.26, -6.307, 14.506], [-0.809, -12.614, 14.506], [-2.832, -18.92, 14.506], [-5.057, -15.767, 14.506], [-7.08, -22.074, 14.506], [-1.062, -0.788, 14.529], [-4.906, -22.862, 14.529], [-3.085, -7.095, 14.529], [-5.31, -3.942, 14.529], [-0.86, -10.249, 14.529], [-2.883, -16.555, 14.529], [-5.108, -13.402, 14.529], [-7.131, -19.709, 14.529], [-5.361, -1.577, 14.506], [-2.731, -23.65, 14.506], [-0.91, -7.884, 14.506], [-3.136, -4.73, 14.506], [-5.158, -11.037, 14.506], [-7.181, -17.344, 14.506], [-2.933, -14.19, 14.506], [-4.956, -20.497, 14.506], [-4.248, -3.153, 12.618], [-8.092, -25.227, 12.618], [-6.271, -9.46, 12.618], [-2.023, -6.307, 12.618], [-4.046, -12.614, 12.618], [-6.069, -18.92, 12.618], [-1.821, -15.767, 12.618], [-3.844, -22.074, 12.618], [-4.299, -0.788, 12.653], [-1.669, -22.862, 12.653], [-6.322, -7.095, 12.653], [-2.074, -3.942, 12.653], [-4.096, -10.249, 12.653], [-6.119, -16.555, 12.653], [-1.871, -13.402, 12.653], [-3.894, -19.709, 12.653], [-2.124, -1.577, 12.618], [-5.968, -23.65, 12.618], [-4.147, -7.884, 12.618], [-6.372, -4.73, 12.618], [-1.922, -11.037, 12.618], [-3.945, -17.344, 12.618], [-6.17, -14.19, 12.618], [-1.72, -20.497, 12.618], [-1.012, -3.153, 10.778], [-4.855, -25.227, 10.778], [-3.034, -9.46, 10.778], [-5.26, -6.307, 10.778], [-0.809, -12.614, 10.778], [-2.832, -18.92, 10.778], [-5.057, -15.767, 10.778], [-7.08, -22.074, 10.778], [-1.062, -0.788, 10.751], [-4.906, -22.862, 10.751], [-3.085, -7.095, 10.751], [-5.31, -3.942, 10.751], [-0.86, -10.249, 10.751], [-2.883, -16.555, 10.751], [-5.108, -13.402, 10.751], [-7.131, -19.709, 10.751], [-5.361, -1.577, 10.778], [-2.731, -23.65, 10.778], [-0.91, -7.884, 10.778], [-3.136, -4.73, 10.778], [-5.158, -11.037, 10.778], [-7.181, -17.344, 10.778], [-2.933, -14.19, 10.778], [-4.956, -20.497, 10.778], [-4.248, -3.153, 8.866], [0.0, 0.0, 8.866], [-6.271, -9.46, 8.866], [-2.023, -6.307, 8.866], [-4.046, -12.614, 8.866], [-6.069, -18.92, 8.866], [-1.821, -15.767, 8.866], [-3.844, -22.074, 8.866], [-4.299, -0.788, 8.916], [-1.669, -22.862, 8.916], [-6.322, -7.095, 8.916], [-2.074, -3.942, 8.916], [-4.096, -10.249, 8.916], [-6.119, -16.555, 8.916], [-1.871, -13.402, 8.916], [-3.894, -19.709, 8.916], [-2.124, -1.577, 8.866], [-5.968, -23.65, 8.866], [-4.147, -7.884, 8.866], [-6.372, -4.73, 8.866], [-1.922, -11.037, 8.866], [-3.945, -17.344, 8.866], [-6.17, -14.19, 8.866], [-1.72, -20.497, 8.866], [-1.062, -0.788, 7.01], [-4.906, -22.862, 7.01], [-3.085, -7.095, 7.01], [-5.31, -3.942, 7.01], [-0.86, -10.249, 7.01], [-2.883, -16.555, 7.01], [-5.108, -13.402, 7.01], [-7.131, -19.709, 7.01], [-5.361, -1.577, 7.081], [-2.731, -23.65, 7.081], [-0.91, -7.884, 7.081], [-3.136, -4.73, 7.081], [-5.158, -11.037, 7.081], [-7.181, -17.344, 7.081], [-2.933, -14.19, 7.081], [-4.956, -20.497, 7.081], [-1.012, -3.153, 7.081], [-3.237, 0.0, 7.081], [-3.034, -9.46, 7.081], [-5.26, -6.307, 7.081], [-0.809, -12.614, 7.081], [-2.832, -18.92, 7.081], [-5.057, -15.767, 7.081], [-7.08, -22.074, 7.081]]}}], "notes_on_the_results": {"notes": ["in the first cell, the atoms of the sheet's lowest plane lie from 2.11 to 2.83 Å over the contact's top plane, and the barriers are means over places that differ by up to 0.24 eV", "in the second cell, the atoms of the sheet's lowest plane lie from 2.13 to 2.84 Å over the contact's top plane, and the barriers are means over places that differ by up to 0.22 eV", "the sheet is polar, so its ionisation energy and affinity are those of the side that faces the contact; on the free sheet's far side the vacuum level differs from that side's by −0.74 eV, in r²SCAN", "some of the sheet's atoms lie about a bond's length from the contact's, so mixed states may lie in its gap"]}, "run_times": ["starting structure from the learned potential PET-MAD, 2 runs (174 to 198 atoms): 236 to 241 s each on 16 vCPUs (AMD EPYC).", "r²SCAN+rVV10 relaxation in our DFT code, 2 runs (174 to 198 atoms): 4,685 to 5,008 s each on 60 vCPUs (Intel Xeon).", "r²SCAN+rVV10 single point in our DFT code, 2 runs (174 to 198 atoms): 294 to 305 s each on 60 vCPUs (AMD EPYC, Intel Xeon).", "r²SCAN+rVV10 single points on the whole and its two parts in our DFT code, 2 runs (174 to 198 atoms): 482 to 740 s each on 60 vCPUs (Intel Xeon)."]}